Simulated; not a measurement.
{"formula": "Ag3AsS4", "space_group": "Pmn2_1", "property": "spin–orbit splittings at the band edges", "method": {"name": "r²SCAN with spin–orbit coupling", "program": "dft", "known_error": "In our tests on 11 semiconductors with no atom heavier than tellurium, r²SCAN's split-off energies were typically 5% under the measured ones (in Carrier and Wei, arXiv:cond-mat/0403409), while its gaps are usually too narrow, and its spin splittings have had only one test against measurement (Sakano et al., arXiv:1205.3005)."}, "notes": ["The bands, and so the gap, were made self-consistent with spin–orbit coupling, with no atom moved.", "Coordinates of k are in the reciprocal axes of the conventional cell.", "The remaining notes are on the crystal's structure and ground state.", "r²SCAN puts Cu's and Ag's filled d levels too high, so such a compound's gap is typically 0.6 to 1.1 eV too narrow, and can close."], "caution": "Some of these results are doubtful; see the notes after them.", "values": {"r²SCAN_gap_without_the_coupling_eV": 0.85, "r²SCAN_gap_with_the_coupling_eV": 0.84, "valence_top_at": "near k = (0, 0.03, 0)", "conduction_bottom_at": "Γ", "valence_spin_splitting_meV": 8, "valence_spin_splitting_coefficient_α_eV_Å": 0.18, "conduction_spin_splitting_meV": 0, "conduction_spin_splitting_coefficient_α_eV_Å": "under 0.05"}, "structure": {"cell": {"a": 7.818, "b": 6.987, "c": 6.613}, "sites": [["Ag", "2a", 0, 0.1499, 0], ["Ag", "4b", 0.2326, 0.3091, 0.4593], ["As", "2a", 0, 0.8141, 0.4786], ["S", "2a", 0, 0.1026, 0.6098], ["S", "2a", 0, 0.8133, 0.1478], ["S", "4b", 0.2293, 0.6589, 0.5833]], "relaxed_in": "r²SCAN", "starting_structure": "a measured one from the Crystallography Open Database"}, "ground_state": {"method": "r²SCAN", "program": "dft", "energy_above_hull_meV_per_atom": 0, "magnetic_order": "none"}, "notes_on_the_results": {"notes": ["r²SCAN's gap with the coupling, 0.84 eV, is well under HSE06's with spin–orbit coupling, 1.56, which can make the spin splittings many times too large.", "Without the coupling, neither edge is a threefold level that lies clear of the other bands, so no split-off energy is given.", "Spins at the valence edge: the band's two branches lie 8.3 meV apart. The edge lies 0.028 Å⁻¹ from Γ, where time reversal makes them meet, and 2.6 meV higher than the band there. Near Γ they part by 2αk, with a linear coefficient α of 0.18 eV Å across [0 0 1] and next to nothing along it. The spins keep mostly to one axis, along [1 0 0]. Their component along it makes up 99% of their squared length, with each direction of k weighted by its splitting squared. But the spin–orbit field that splits the branches keeps less to one axis than the spins do, since they follow it more fully along some axes than along others. The field's share, which is the largest α² over the sum of α² along α's three principal axes, is 57%, and counts as the overall share.", "Spins at the conduction edge: the band's two branches lie within 1 meV of each other. Near Γ they have no splitting that is linear in k, or one with a coefficient under 0.05 eV Å."]}, "run_times": {"this_property": ["r²SCAN+SOC single point with band energies (16 atoms, 48 k-points, with a search for the band edges): 12 min on 16 vCPUs (AMD EPYC)."]}}